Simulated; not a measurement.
{"formula": "Sb2Te3", "space_group": "R-3m", "property": "core-level binding energy in X-ray photoemission", "of": {"line": "Te 3d5/2"}, "method": {"name": "HSE06 without the valence electrons' spin–orbit coupling, with a core electron taken out of one atom in a supercell of 45 atoms, and the valence electrons relaxed (ΔSCF)", "program": "dft", "known_error": "In our tests without moments, this calculation in HSE06 put 15 measured lines of elements past Ti too low by 0.4 to 2.8 eV, so only differences between one element's crystals should be set against measurements."}, "notes": ["The hole leaves the supercell charged. The DFT code adds 0.05 eV for its periodic images, with the electrons' permittivity of 25.4 to 44.3 that it gives in r²SCAN.", "Counted from the valence band's top, an energy tells as much of that top as of the atom's charge, and a spectrum that is counted from the Fermi level would lie higher.", "If the valence band's top is mainly of the p states of Te, spin–orbit coupling would raise it, and the energy with it, by tenths of an eV.", "The sites of Te are numbered as the structure lists them, and a value without a site is the mean over its atoms.", "The energies are the calculation's own, with no measured line to set their scale. In the supercell, the DFT code's search for a lower state of the electrons was off. Satellites, vibrations and surfaces are left out.", "The remaining notes are on the crystal's structure and ground state.", "The ground state's two gaps alone don't show whether spin–orbit coupling has inverted the bands.", "Without spin–orbit coupling, a narrow gap in r²SCAN+rVV10 of a compound of Sb, Te, Hg or Tl can be too wide as well as too narrow.", "With spin–orbit coupling a gap in r²SCAN+rVV10 is usually too narrow, unless the bands are inverted, so it needn't be nearer the real one than the gap without."], "caution": "The crystal's structure or ground state is in some doubt; see the notes after the results.", "values": {"binding_energy_from_the_valence_band_top_eV": 569.46, "binding_energy_from_the_valence_band_top_by_site_eV": {"Te1": 569.39, "Te2": 569.5}, "counted_from": "the valence band's top"}, "structure": {"cell": {"a": 4.284, "c": 30.999}, "sites": [["Sb", "6c", 0, 0, 0.3971], ["Te", "3a", 0, 0, 0], ["Te", "6c", 0, 0, 0.2148]], "relaxed_in": "r²SCAN+rVV10", "starting_structure": "a measured one from the Crystallography Open Database"}, "ground_state": {"method": "r²SCAN+rVV10", "program": "dft", "energy_above_hull_meV_per_atom": 0, "magnetic_order": "none"}, "notes_on_the_results": {"notes": ["The same calculation in plain r²SCAN gives a mean of 572.27 eV. Part of that difference is the core's own, and alike in all of the element's crystals.", "The remaining notes are on the crystal's structure and ground state.", "Learned potentials relaxed some other structures of this formula and put them higher, and DFT didn't calculate them, so one may still be lower."]}, "run_times": {"this_property": ["HSE06 single point (5 atoms, 54 k-points): 13 s on 16 vCPUs (AMD EPYC).", "r²SCAN DFPT permittivity and Born charges with their ground state (5 atoms, 242 k-points, 2,048-point k-mesh for the density and further k-points of its own for the field's response): 53 s on 16 vCPUs (AMD EPYC).", "pydefect, image-charge correction: 2 s on 4 vCPUs (AMD EPYC).", "HSE06 ΔSCF core-level binding energy from a ground state and a spin-polarised core-hole run, 2 runs (45 atoms, 6 k-points): 20 to 57 min each on 32 vCPUs.", "r²SCAN+rVV10 single point (5 atoms, 54 k-points): 8 s on 4 vCPUs (AMD EPYC).", "r²SCAN single point (5 atoms, 54 k-points): 8 s on 4 vCPUs (AMD EPYC).", "r²SCAN ΔSCF core-level binding energy from a ground state and a spin-polarised core-hole run, 2 runs (45 atoms, 6 k-points): 71 s to 2.0 min each on 16 vCPUs (AMD EPYC).", "Together these used 42 vCPU-hours."]}}